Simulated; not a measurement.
{"formula": "HfTi5C6", "space_group": "C2/m", "property": "plasma frequency and Fermi velocity", "method": {"name": "r²SCAN", "program": "The DFT code and BoltzTraP2 26.3.1", "known_error": "In our tests on 28 metals, its plasma frequencies missed the measured ones by 13% in the median and were mostly too high, most of all in the magnets Fe and FeSn, at 1.7 and 2.6 times the measured."}, "notes": ["BoltzTraP2 interpolated the bands from 476 irreducible k-points. The sums over the Fermi surface are at 300 K, without spin–orbit coupling. The plasma frequency is Drude's, unscreened. All electrons are taken to have one mean free path λ, which isn't calculated. Correlations that make electrons heavier are left out."], "values": {"plasma_frequency_eV": 3.67, "rms_fermi_velocity_1e5_m_per_s": 6.57, "resistivity_times_mean_free_path_1e-16_ohm_m2": 25.1, "lowest_plasma_frequency_eV": 3.62, "highest_plasma_frequency_eV": 3.75, "resistivity_times_mean_free_path_along_best_axis_1e-16_ohm_m2": 24.1, "resistivity_times_mean_free_path_along_worst_axis_1e-16_ohm_m2": 25.8}, "structure": {"cell": {"a": 5.373, "b": 9.306, "c": 5.372, "beta": 109.47}, "sites": [["Hf", "2a", 0, 0, 0], ["Ti", "2d", 0, 0.5, 0.5], ["Ti", "4g", 0, 0.3335, 0], ["Ti", "4h", 0, 0.1675, 0.5], ["C", "4i", 0.2555, 0, 0.7462], ["C", "8j", 0.2451, 0.33, 0.7453]], "relaxed_in": "r²SCAN", "starting_structure": "a calculated one from the Alexandria database"}, "ground_state": {"method": "r²SCAN", "program": "dft", "energy_above_hull_meV_per_atom": 30, "magnetic_order": "none"}, "notes_on_the_results": {"notes": ["The plasma frequency is 3.75 eV at 21° from a, 3.64 at 21° from the normal to the ab plane and 3.62 along b, with a root mean square of 3.67.", "The resistivity times λ is 24.1 × 10⁻¹⁶ Ω m² at 14° from a, 25.3 at 14° from the normal to the ab plane and 25.8 along b, with a harmonic mean of 25.1."]}, "run_times": {"this_property": ["r²SCAN single point with band energies, 3 runs (12 atoms, 360 k-points): from 8 s (bands at 165 k-points) to 15 s (bands at 320 k-points) on 16 vCPUs (AMD EPYC), summing to 38 s.", "BoltzTraP2, band interpolation and Boltzmann transport, 2 runs (12 atoms, 6 bands): 6 s (165 irreducible k-points) and 8 s (476 irreducible k-points) on 4 vCPUs (AMD EPYC).", "Together these used 11 vCPU-minutes."]}}